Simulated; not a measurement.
{"material": "amorphous SiO₂/largely crystalline HfO₂ with an oxide layer of Pm, at 3.6×10¹⁴ cations/cm²", "family": "thinner and thicker dipole layers between amorphous silica and largely crystalline hafnia", "design": {"dopant": "Pm", "codopant": null, "share": 50, "cations": 4}, "added_cations_1e14_per_cm2": {"Pm": 3.63}, "method": "Learned potentials made this structure. NEP89 quenched the two films, and PET-MAD relaxed them, and then, with every mass set to 25 u, melted the middle of the stack at 5000 K, held it at 3200 K for 4.5 ps, cooled it to 1400 K in 9 ps and then to 100 K, and relaxed it. r²SCAN in our DFT code at 500 eV (PAW, Γ point, dipole correction) then relaxed it for up to 12 steps, towards 0.12 eV/Å. Atoms tagged 0 stayed where the potentials put them, and those tagged 2 moved as one body. The undoped stacks' and crystalline oxides' values were calculated beforehand in our DFT code, with the same PAW files. A threshold shift is the vacuum step of a blank, which is the same stack with a layer of HfO₂, less this stack's. The learned potential is poor for open 4f shells, so it melted La in place of Pm, and only the DFT relaxation tells the two apart. There Pm is trivalent, with its 4f electrons held in the core, so their levels are left out of the gap. The blank's layer has as many cations as this one. What HSE06 adds to the blank is taken from a blank with eight. No cell was tested for whether bonds still join the silica to the hafnia.", "check_against_measurements": "At this dose the method failed its check. With La, Al and Y, mean shifts from the blank were 0.165 V off, where predicting no shift gives 0.166, though the three came out in the measured order. From the stack with no layer, which wasn't the check's zero, they were 0.05 V off. The measured values were interpolated or scaled from other doses, and the other elements and quantities are unchecked at this one. No measured shift was compared for Pm.", "limits": "There is no silicon channel, gate metal or fixed charge, and the layer was put at the interface by hand. The potentials have no explicit long-range electrostatics. PET-MAD's energies favour large dipoles more than r²SCAN's do, so it probably exaggerates differences between layers. The slab's free faces can set its gap. The melt's height is fixed by an assumed volume for each oxide, which the added thickness mostly repeats.", "note": "This is one small glass. Its step scatters from glass to glass by 0.6 to 1.2 V, depending on the layer, so only the mean of many is a prediction. A state's shares are as our DFT code divides it among the atoms, and another division would give other shares.", "caution": "Some of these results are doubtful; see the notes after them.", "zero_of_the_shifts": "The blank only adds HfO₂ to HfO₂, which should shift nothing, yet its vacuum step lies 0.21 ± 0.05 V from that of the stack with no layer, for an unknown cause. So the zero of these shifts is unsure by about that much, and those from the blank were mostly more negative than the measured ones.", "threshold_shift_of_all_cells_V": {"mean": -0.421, "standard_error": 0.082, "cells": 128, "mean_from_the_stack_with_no_layer": -0.207}, "r2SCAN": {"vacuum_step_hafnia_less_silica_eV": -1.201, "slab_gap_eV": 4.288, "highest_filled_state_shares": {"O": 0.96, "Si": 0.02, "Hf": 0.0, "Pm": 0.02}, "lowest_empty_state_shares": {"O": 0.39, "Si": 0.0, "Hf": 0.61, "Pm": 0.0}, "threshold_shift_V": -0.681, "largest_force_left_eV_per_angstrom": 0.114, "dopants": {"Pm": {"effective_coordination_number": 4.14, "oxygen_bond_angstrom": 2.295, "share_of_its_oxygens_on_Si": 0.76, "share_of_its_oxygens_on_Hf": 0.53}}, "Si_O_Si_bridges": 40, "oxygens_on_one_Si": 16, "O_O_bonds": 0}, "structure_from_the_learned_potentials": {"cell_angstrom": [10.5, 10.5, 28.0], "elements": "O O Si O O O O Si O O O Si O O O Si O Si Si O O O O O O O Si O Si Si O O O Si O O Si O Si O Si O O O O Si O O Si O Si O O O O Si O O Si O O Si Si O O Si Si O Si Si O O O Hf O Hf O Hf Hf Hf Hf Hf O O O O O Hf O O O O O O O Hf O Hf O Hf O Hf O O Hf O Hf O Hf O O O Hf O O O O Hf O O O O O Hf O Hf Hf O O O Hf O Hf O O O O Hf O Hf O O O O O O O O Pm Pm Pm O Pm O", "tags": "0111011001111001111101001101100101010000011001100000110001111011000011011112221212222212111212112221222111221211112221221212112112111111222221211111111111", "positions_angstrom": [[8.967, 6.445, 8.404], [10.269, 3.961, 15.105], [1.438, 2.545, 11.749], [5.045, 6.647, 10.067], [9.405, 0.626, 8.29], [0.52, 6.178, 12.232], [9.329, 4.938, 10.584], [9.169, 3.607, 6.535], [5.308, 5.463, 5.576], [5.048, 5.952, 13.86], [5.568, 0.466, 14.567], [5.582, 7.468, 14.026], [0.731, 8.931, 11.714], [7.286, 8.563, 8.167], [1.901, 3.538, 7.817], [7.621, 1.263, 12.166], [4.282, 8.248, 14.744], [2.066, 4.344, 9.187], [8.694, 0.096, 9.608], [2.638, 9.684, 9.936], [4.008, 9.13, 7.656], [3.636, 4.727, 9.351], [6.119, 5.39, 8.008], [0.86, 5.498, 9.077], [3.001, 9.833, 12.563], [0.153, 3.395, 12.288], [3.455, 10.267, 8.652], [9.275, 4.318, 17.302], [1.909, 9.984, 11.379], [6.698, 5.622, 6.457], [3.082, 10.198, 5.494], [8.801, 0.751, 11.093], [2.336, 0.606, 7.828], [7.119, 0.625, 14.946], [7.866, 4.524, 6.11], [2.598, 2.517, 12.916], [9.377, 0.523, 6.663], [7.292, 7.122, 6.101], [1.704, 3.716, 6.214], [3.676, 7.601, 5.361], [1.979, 0.696, 6.233], [1.242, 0.998, 11.35], [5.477, 9.147, 10.228], [3.804, 6.419, 7.541], [4.608, 0.813, 9.174], [2.531, 3.29, 14.386], [7.153, 0.377, 9.199], [8.884, 2.026, 6.21], [8.414, 7.812, 9.078], [9.402, 3.874, 8.12], [4.685, 5.792, 8.732], [0.396, 0.261, 6.085], [1.853, 3.364, 10.428], [2.178, 4.388, 16.947], [2.661, 4.949, 5.651], [9.754, 5.168, 9.025], [0.123, 4.007, 5.852], [7.472, 2.794, 12.524], [9.181, 5.121, 14.936], [2.275, 4.83, 14.107], [7.55, 7.419, 10.464], [7.172, 8.71, 6.533], [10.03, 4.893, 12.081], [5.8, 7.871, 12.42], [8.358, 9.813, 6.164], [4.127, 9.036, 6.04], [3.829, 6.07, 5.958], [2.122, 2.226, 5.657], [5.974, 7.744, 10.823], [5.82, 0.21, 10.075], [5.762, 9.239, 5.867], [9.291, 9.04, 9.667], [7.389, 4.345, 19.005], [7.643, 3.126, 17.204], [2.319, 6.917, 16.627], [3.917, 9.326, 21.104], [0.415, 5.444, 22.584], [2.164, 1.489, 22.208], [3.937, 8.047, 17.166], [7.412, 4.082, 21.114], [5.702, 5.558, 18.422], [2.165, 6.741, 22.212], [9.155, 5.492, 20.633], [7.417, 7.89, 22.639], [9.153, 0.241, 20.621], [0.415, 7.887, 22.635], [1.891, 2.045, 17.982], [0.414, 4.078, 21.11], [7.395, 9.451, 18.927], [2.263, 9.519, 16.776], [7.208, 1.501, 18.349], [5.668, 8.211, 20.824], [5.666, 3.917, 17.12], [2.164, 5.491, 20.629], [9.699, 6.588, 15.501], [0.548, 7.929, 16.398], [7.412, 2.637, 22.637], [7.414, 9.328, 21.105], [9.161, 2.965, 20.821], [9.246, 5.731, 18.634], [9.164, 8.211, 20.821], [0.414, 9.327, 21.106], [7.409, 0.195, 22.579], [0.519, 4.354, 19.018], [7.247, 8.218, 16.715], [0.4, 9.96, 18.918], [9.16, 1.491, 22.207], [5.663, 2.965, 20.823], [2.227, 0.192, 18.459], [5.666, 5.494, 20.631], [4.242, 1.219, 17.656], [7.733, 10.237, 16.15], [0.475, 3.162, 16.863], [8.921, 5.307, 13.257], [3.916, 0.192, 22.578], [2.166, 2.962, 20.818], [0.415, 2.635, 22.63], [9.028, 0.034, 18.22], [5.662, 0.242, 20.619], [3.915, 7.886, 22.635], [7.59, 6.776, 18.192], [2.165, 8.212, 20.82], [5.537, 6.811, 16.814], [5.666, 6.741, 22.217], [7.012, 7.816, 14.735], [3.73, 3.089, 17.214], [5.662, 1.488, 22.208], [9.35, 8.804, 17.114], [3.901, 4.242, 18.938], [0.406, 0.194, 22.577], [5.722, 0.17, 18.521], [7.964, 0.357, 13.523], [2.114, 5.684, 18.474], [0.387, 6.859, 18.286], [0.906, 8.332, 14.462], [9.561, 1.748, 17.312], [7.411, 5.445, 22.595], [9.163, 6.742, 22.217], [3.911, 2.634, 22.637], [3.915, 4.078, 21.112], [2.162, 0.239, 20.625], [1.693, 2.265, 15.352], [3.914, 5.444, 22.586], [3.881, 9.493, 18.979], [7.681, 4.776, 15.474], [5.549, 9.327, 17.025], [4.022, 3.045, 15.092], [7.276, 2.173, 15.448], [2.554, 6.879, 13.433], [3.411, 0.134, 14.593], [6.129, 3.87, 14.056], [6.152, 0.821, 11.527], [9.666, 8.074, 12.958], [3.897, 6.767, 18.726]]}, "structure_after_r2SCAN": {"cell_angstrom": [10.5, 10.5, 28.0], "elements": "O O Si O O O O Si O O O Si O O O Si O Si Si O O O O O O O Si O Si Si O O O Si O O Si O Si O Si O O O O Si O O Si O Si O O O O Si O O Si O O Si Si O O Si Si O Si Si O O O Hf O Hf O Hf Hf Hf Hf Hf O O O O O Hf O O O O O O O Hf O Hf O Hf O Hf O O Hf O Hf O Hf O O O Hf O O O O Hf O O O O O Hf O Hf Hf O O O Hf O Hf O O O O Hf O Hf O O O O O O O O Pm Pm Pm O Pm O", "tags": "0111011001111001111101001101100101010000011001100000110001111011000011011112221212222212111212112221222111221211112221221212112112111111222221211111111111", "positions_angstrom": [[8.967, 6.445, 8.404], [10.466, 3.689, 14.946], [1.418, 2.316, 11.563], [5.055, 6.689, 10.009], [9.405, 0.626, 8.29], [0.762, 5.906, 12.135], [9.361, 4.912, 10.597], [9.169, 3.607, 6.535], [5.308, 5.463, 5.576], [5.126, 5.663, 13.645], [5.663, -0.157, 14.333], [5.654, 7.175, 13.861], [0.672, 8.736, 11.508], [7.286, 8.563, 8.167], [1.901, 3.538, 7.817], [7.691, 1.248, 12.114], [4.33, 7.883, 14.621], [2.06, 4.339, 9.183], [8.687, 0.102, 9.584], [2.691, 9.568, 9.894], [4.008, 9.13, 7.656], [3.622, 4.75, 9.38], [6.119, 5.39, 8.008], [0.86, 5.498, 9.077], [2.849, 9.64, 12.538], [0.157, 3.16, 12.178], [3.455, 10.267, 8.652], [9.402, 3.765, 17.151], [1.853, 9.798, 11.281], [6.698, 5.622, 6.457], [3.082, 10.198, 5.494], [8.836, 0.844, 11.0], [2.336, 0.606, 7.828], [7.155, 0.216, 14.729], [7.866, 4.524, 6.11], [2.641, 2.167, 12.638], [9.377, 0.523, 6.663], [7.292, 7.122, 6.101], [1.704, 3.716, 6.214], [3.676, 7.601, 5.361], [1.979, 0.696, 6.233], [1.16, 0.798, 11.122], [5.539, 9.18, 10.257], [3.804, 6.419, 7.541], [4.608, 0.813, 9.174], [2.653, 2.823, 14.133], [7.152, 0.381, 9.151], [8.884, 2.026, 6.21], [8.414, 7.812, 9.078], [9.402, 3.874, 8.12], [4.685, 5.792, 8.732], [0.396, 0.261, 6.085], [1.835, 3.267, 10.339], [2.38, 3.946, 16.623], [2.661, 4.949, 5.651], [9.754, 5.168, 9.025], [0.123, 4.007, 5.852], [7.585, 2.756, 12.574], [9.316, 4.797, 14.897], [2.474, 4.375, 13.953], [7.577, 7.395, 10.464], [7.172, 8.71, 6.533], [10.171, 4.704, 12.029], [5.772, 7.768, 12.351], [8.358, 9.813, 6.164], [4.127, 9.036, 6.04], [3.829, 6.07, 5.958], [2.122, 2.226, 5.657], [5.994, 7.744, 10.777], [5.839, 0.242, 10.058], [5.762, 9.239, 5.867], [9.271, 9.048, 9.652], [7.467, 3.898, 18.676], [7.747, 2.681, 16.95], [2.441, 6.504, 16.282], [4.073, 8.891, 20.757], [0.571, 5.01, 22.237], [2.32, 1.054, 21.861], [4.107, 7.621, 16.843], [7.568, 3.647, 20.767], [5.846, 5.143, 18.107], [2.321, 6.306, 21.865], [9.311, 5.057, 20.286], [7.573, 7.455, 22.292], [9.309, -0.194, 20.274], [0.571, 7.452, 22.288], [2.063, 1.639, 17.736], [0.57, 3.644, 20.763], [7.525, 9.024, 18.613], [2.39, 9.126, 16.444], [7.371, 1.07, 18.118], [5.824, 7.776, 20.476], [5.762, 3.529, 16.761], [2.32, 5.056, 20.282], [9.665, 6.102, 15.856], [0.704, 7.653, 16.335], [7.568, 2.202, 22.29], [7.57, 8.893, 20.758], [9.317, 2.53, 20.474], [9.411, 5.376, 18.231], [9.32, 7.776, 20.473], [0.569, 8.892, 20.759], [7.565, -0.24, 22.232], [0.719, 3.925, 18.655], [7.433, 7.792, 16.475], [0.576, 9.501, 18.554], [9.316, 1.056, 21.86], [5.819, 2.53, 20.476], [2.396, -0.218, 18.152], [5.822, 5.059, 20.284], [4.368, 0.738, 17.275], [7.859, 9.847, 15.91], [0.619, 2.732, 16.638], [9.166, 5.232, 13.265], [4.072, -0.243, 22.23], [2.322, 2.527, 20.471], [0.571, 2.2, 22.283], [9.153, -0.343, 17.951], [5.818, -0.193, 20.272], [4.071, 7.451, 22.288], [7.679, 6.359, 18.003], [2.321, 7.777, 20.473], [5.694, 6.374, 16.494], [5.822, 6.306, 21.87], [7.138, 7.438, 14.502], [3.882, 2.644, 16.929], [5.818, 1.053, 21.86], [9.441, 8.413, 16.914], [4.061, 3.792, 18.632], [0.562, -0.241, 22.23], [5.874, -0.263, 18.188], [8.038, 0.172, 13.326], [2.294, 5.246, 18.148], [0.618, 6.49, 18.132], [0.773, 7.774, 14.361], [9.718, 1.276, 16.947], [7.567, 5.01, 22.248], [9.319, 6.307, 21.869], [4.067, 2.199, 22.29], [4.071, 3.643, 20.764], [2.318, -0.196, 20.278], [1.811, 1.796, 15.091], [4.07, 5.009, 22.239], [4.03, 9.062, 18.645], [7.826, 4.321, 15.324], [5.717, 8.861, 16.756], [4.156, 2.484, 14.785], [7.148, 1.753, 15.262], [2.591, 6.451, 13.595], [3.523, -0.196, 14.478], [6.144, 3.626, 14.035], [6.19, 0.919, 11.474], [9.769, 7.718, 12.718], [4.05, 6.331, 18.403]]}, "notes_on_the_results": {"known_limit": "Where our DFT code holds a lanthanide's 4f shell in the core, it uses pslibrary's PAW files with an added f projector. That projector was set by agreement with VASP, so a repeat in VASP isn't wholly independent. "}, "run_times": ["melt and quench of 2 cells with the learned potential PET-MAD, 64 runs (154 atoms): 2,827 to 5,290 s each on 4 vCPUs (AMD EPYC).", "r²SCAN relaxation in our DFT code, 128 runs (154 atoms): 116 to 854 s each on 16 vCPUs (AMD EPYC, Intel Xeon).", "HSE06 single point in our DFT code, 4 runs (154 atoms): 492 to 603 s each on 16 vCPUs (AMD EPYC)."]}